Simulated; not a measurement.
{"formula": "Ca2AlRuO6", "space_group": "P4/mmm", "property": "altermagnetism and spin splitting", "method": {"name": "r²SCAN", "program": "dft", "known_error": "Its classing of a given order agreed with a second analysis for all 137 antiferromagnets in our tests, so it is as sure as the calculated order and structure."}, "notes": ["The remaining notes are on the crystal's structure and ground state.", "r²SCAN can choose the wrong magnetic order, or give one to a crystal that really has none."], "caution": "The crystal's structure or ground state is in some doubt; see the notes after the results.", "values": {"is_altermagnet": false, "largest_spin_moment_within_a_sphere_μB": 1.35}, "structure": {"cell": {"a": 5.359, "c": 3.788}, "sites": [["Ca", "2e", 0, 0.5, 0.5], ["Al", "1a", 0, 0, 0], ["Ru", "1c", 0.5, 0.5, 0], ["O", "1b", 0, 0, 0.5], ["O", "1d", 0.5, 0.5, 0.5], ["O", "4j", 0.2479, 0.2479, 0]], "relaxed_in": "r²SCAN", "starting_structure": "a calculated one from the Alexandria database"}, "ground_state": {"method": "r²SCAN", "program": "dft", "energy_above_hull_meV_per_atom": 60, "magnetic_order": "antiferromagnetic"}, "notes_on_the_results": {"notes": ["In the calculated order, spins are opposed in all of the Ru–Ru pairs at 3.79 Å and in all at 5.36 Å. The real crystal's pattern can be another.", "It isn't an altermagnet, since a translation takes one spin's atoms to the other's, which makes the two spins' bands the same at every k-point. None of the orders that were searched is one.", "The remaining notes are on the crystal's structure and ground state.", "Without a U, the gap in r²SCAN of a compound with moments on an open d shell can be several times too narrow.", "The ground state leaves out spin–orbit coupling, which is strong on Ru, and can change or remove the moments, and with them the order and any gap."]}}